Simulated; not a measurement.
{"formula": "Hf3Pt4Bi4", "space_group": "I-42m", "property": "spin–orbit splittings at the band edges", "method": {"name": "r²SCAN with spin–orbit coupling", "program": "dft", "known_error": "In our tests on 11 semiconductors with no atom heavier than tellurium, r²SCAN's split-off energies were typically 5% under the measured ones (in Carrier and Wei, arXiv:cond-mat/0403409), while its gaps are usually too narrow, and its spin splittings have had only one test against measurement (Sakano et al., arXiv:1205.3005)."}, "notes": ["The bands, and so the gap, were made self-consistent with spin–orbit coupling, with no atom moved.", "Coordinates of k are in the reciprocal axes of the conventional cell.", "The remaining notes are on the crystal's structure and ground state.", "The ground state's two gaps alone don't show whether spin–orbit coupling has inverted the bands.", "Without spin–orbit coupling, the gap in r²SCAN of a compound of Pb, Bi or Po can be far wider than the real one, as it is in PbTe and Bi₂Te₃."], "caution": "Some of these results are doubtful; see the notes after them.", "structure": {"cell": {"a": 6.516, "c": 12.643}, "sites": [["Hf", "2a", 0, 0, 0], ["Hf", "4d", 0, 0.5, 0.25], ["Pt", "8i", 0.2277, 0.2277, 0.1327], ["Bi", "4c", 0, 0.5, 0], ["Bi", "4e", 0, 0, 0.2757]], "relaxed_in": "r²SCAN", "starting_structure": "a calculated one from the Open Quantum Materials Database"}, "values": {"r²SCAN_gap_without_the_coupling_eV": 0.35, "r²SCAN_gap_with_the_coupling_eV": 0.31, "valence_top_at": "near k = (0.49, 0.48, 0.01)", "conduction_bottom_at": "near k = (0.02, 0.01, 0.01)", "valence_spin_splitting_meV": 23, "valence_spin_splitting_coefficient_α_eV_Å": 0.64, "conduction_spin_splitting_meV": 30, "conduction_spin_splitting_coefficient_α_eV_Å": 0.77}, "ground_state": {"method": "r²SCAN", "program": "dft", "energy_above_hull_meV_per_atom": 57, "magnetic_order": "none"}, "notes_on_the_results": {"notes": ["In so narrow a gap the coupling may have inverted the bands, which this calculation doesn't check.", "Without the coupling, neither edge is a threefold level that lies clear of the other bands, so no split-off energy is given.", "Spins at the valence edge: the band's two branches lie 23 meV apart. The edge lies 0.018 Å⁻¹ from the zone-boundary point k = (0.5, 0.5, 0), where time reversal makes them meet, and 5.8 meV higher than the band there. Near that point they part by 2αk, with a linear coefficient α of 0.64 eV Å along [1 1 0], 0.39 along [1 −1 0], and next to nothing at right angles to both. The spins circle round the point at right angles to k, in Rashba's pattern. Their component along any one axis makes up at most 70% of their squared length, with each direction of k weighted by its splitting squared. The points that are equivalent to it, or nearly, have other axes, and over them all the share is 50%. Rashba's pattern makes up 96% of the spins' squared length, with the same weights.", "Spins at the conduction edge: the band's two branches lie 30 meV apart. The edge lies 0.021 Å⁻¹ from Γ, where time reversal makes them meet, and 6.5 meV lower than the band there. Near Γ they part by 2αk, with a linear coefficient α of 0.77 eV Å across [0 0 1] and next to nothing along it. The spins turn the opposite way to k as k goes round the point, in Dresselhaus's pattern. Their component along any one axis makes up at most 50% of their squared length, with each direction of k weighted by its splitting squared. Rashba's pattern makes up 0% of the spins' squared length, with the same weights."]}, "run_times": {"this_property": ["r²SCAN+SOC single point with band energies (11 atoms, 75 k-points, with a search for the band edges over many further k-points): 75 s on 16 vCPUs (Intel Xeon)."]}}